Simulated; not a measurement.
{"series": "exchange with a surface group, as the crystal changes (reaction: Al(CH₃)₃(g) + H* → Al(CH₃)₂* + CH₄(g); face: (0001); cover of the other sites: H)", "what_changes": "the crystal", "about": "These values are gathered from the members' own records, and the series may have further members that aren't given here. A pair of members is compared in the methods that have both. The methods disagree on it if two put it in opposite orders, each by more than any stated margin, and it's otherwise too close to tell if one is within that margin. Signs are counted likewise. A percentage is null where the mean size is within the margin. Agreement between methods doesn't show that they're right.", "quantities": [{"quantity": "the barrier from the lowest earlier minimum on the surface to the saddle, in eV", "methods_and_checks": [{"for": ["4H-SiC, at a surface Si atom"], "about": "Plane-wave PAW DFT on slabs in the DFT code, with no zero-point terms. A learned potential proposed the structures, r²SCAN+rVV10 converged them, and any other method is a single point on those. This sort of step hasn't been checked against measurements. Where 17 of our saddles' energies from the gas were set against experiments, mostly for small molecules on silicon and metals, r²SCAN+rVV10 was off by 0.38 eV on average (70% of their mean size), and too low in 16. On the same structures the error was 0.30 eV (55%) in rev-vdW-DF2, 0.28 eV (51%) in RPBE. RPBE has no dispersion term, so can put a state that dispersion binds, as it does a large adsorbed molecule, far too high. The methods' agreement is therefore also counted without it. A value “on a cluster” is a hybrid's on the slab, corrected to the named method on a cluster that is cut from it, and so isn't independent of that hybrid's."}, {"for": ["AlN, at a surface Al atom, with one top atom in four uncovered", "GaN, at a surface Ga atom, with one top atom in four uncovered", "InN, at a surface In atom, with one top atom in four uncovered"], "about": "Plane-wave PAW DFT on slabs in the DFT code, with no zero-point terms. A learned potential proposed the structures, r²SCAN+rVV10 converged them, and any other method is a single point on those. This sort of step hasn't been checked against measurements. Where 17 of our saddles' energies from the gas were set against experiments, mostly for small molecules on silicon and metals, r²SCAN+rVV10 was off by 0.38 eV on average (70% of their mean size), and too low in 16. On the same structures the error was 0.30 eV (55%) in rev-vdW-DF2, 0.28 eV (51%) in RPBE. RPBE has no dispersion term, so can put a state that dispersion binds, as it does a large adsorbed molecule, far too high. The methods' agreement is therefore also counted without it."}], "members": [{"member": "4H-SiC, at a surface Si atom", "r²SCAN+rVV10": 1.57, "CCSD(T) on a cluster": 1.83, "HSE06-D3(BJ)": 1.59, "rev-vdW-DF2": 1.54, "RPBE": 1.82, "ωB97M-V": 1.89}, {"member": "AlN, at a surface Al atom, with one top atom in four uncovered", "note": "Other bonds changed too, so its value isn't this step's."}, {"member": "GaN, at a surface Ga atom, with one top atom in four uncovered", "note": "Other bonds changed too, so its value isn't this step's."}, {"member": "InN, at a surface In atom, with one top atom in four uncovered", "note": "Its own record lists a doubt. It counts from the gas bound at another site. One of its states has partly filled levels, and so no true spin state.", "r²SCAN+rVV10": 1.14, "HSE06-D3(BJ)": 1.26, "rev-vdW-DF2": 1.0, "RPBE": 1.05}], "agreement": {"margin": 0.03, "all methods but CCSD(T) on a cluster and RPBE": {"on_each_member's_sign": {"agree": 2, "disagree": 0}, "on_each_pair's_order": {"agree": 1, "disagree": 0}}, "all methods": {"on_each_member's_sign": {"agree": 2, "disagree": 0}, "on_each_pair's_order": {"agree": 1, "disagree": 0}}, "HSE06-D3(BJ) against r²SCAN+rVV10": {"on_each_member's_sign": {"agree": 2, "disagree": 0}, "on_each_pair's_order": {"agree": 1, "disagree": 0}, "mean_difference": 0.07, "mean_absolute_difference_as_percent_of_the_mean_size": 5.2, "mean_absolute_difference_in_changes_between_members_as_percent_of_their_mean_size": 23.3}, "rev-vdW-DF2 against r²SCAN+rVV10": {"on_each_member's_sign": {"agree": 2, "disagree": 0}, "on_each_pair's_order": {"agree": 1, "disagree": 0}, "mean_difference": -0.085, "mean_absolute_difference_as_percent_of_the_mean_size": 6.3, "mean_absolute_difference_in_changes_between_members_as_percent_of_their_mean_size": 25.6}, "RPBE against r²SCAN+rVV10": {"on_each_member's_sign": {"agree": 2, "disagree": 0}, "on_each_pair's_order": {"agree": 1, "disagree": 0}, "mean_difference": 0.08, "mean_absolute_difference_as_percent_of_the_mean_size": 12.5, "mean_absolute_difference_in_changes_between_members_as_percent_of_their_mean_size": 79.1}}}, {"quantity": "the largest rise on the whole way from the reactants to the products, any desorption included, in eV", "methods_and_checks": [{"for": ["4H-SiC, at a surface Si atom"], "about": "Plane-wave PAW DFT on slabs in the DFT code, with no zero-point terms. A learned potential proposed the structures, r²SCAN+rVV10 converged them, and any other method is a single point on those. This sort of step hasn't been checked against measurements. Where 17 of our saddles' energies from the gas were set against experiments, mostly for small molecules on silicon and metals, r²SCAN+rVV10 was off by 0.38 eV on average (70% of their mean size), and too low in 16. On the same structures the error was 0.30 eV (55%) in rev-vdW-DF2, 0.28 eV (51%) in RPBE. RPBE has no dispersion term, so can put a state that dispersion binds, as it does a large adsorbed molecule, far too high. The methods' agreement is therefore also counted without it. A value “on a cluster” is a hybrid's on the slab, corrected to the named method on a cluster that is cut from it, and so isn't independent of that hybrid's."}, {"for": ["AlN, at a surface Al atom, with one top atom in four uncovered", "GaN, at a surface Ga atom, with one top atom in four uncovered", "InN, at a surface In atom, with one top atom in four uncovered"], "about": "Plane-wave PAW DFT on slabs in the DFT code, with no zero-point terms. A learned potential proposed the structures, r²SCAN+rVV10 converged them, and any other method is a single point on those. This sort of step hasn't been checked against measurements. Where 17 of our saddles' energies from the gas were set against experiments, mostly for small molecules on silicon and metals, r²SCAN+rVV10 was off by 0.38 eV on average (70% of their mean size), and too low in 16. On the same structures the error was 0.30 eV (55%) in rev-vdW-DF2, 0.28 eV (51%) in RPBE. RPBE has no dispersion term, so can put a state that dispersion binds, as it does a large adsorbed molecule, far too high. The methods' agreement is therefore also counted without it."}], "members": [{"member": "4H-SiC, at a surface Si atom", "r²SCAN+rVV10": 1.57, "CCSD(T) on a cluster": 1.83, "HSE06-D3(BJ)": 1.59, "rev-vdW-DF2": 1.54, "RPBE": 2.03, "ωB97M-V": 1.89}, {"member": "AlN, at a surface Al atom, with one top atom in four uncovered", "note": "Other bonds changed too, so its value isn't this step's."}, {"member": "GaN, at a surface Ga atom, with one top atom in four uncovered", "note": "Other bonds changed too, so its value isn't this step's."}, {"member": "InN, at a surface In atom, with one top atom in four uncovered", "note": "Its own record lists a doubt. It counts from the gas bound at another site. One of its states has partly filled levels, and so no true spin state.", "r²SCAN+rVV10": 1.14, "HSE06-D3(BJ)": 1.26, "rev-vdW-DF2": 1.0, "RPBE": 1.05}], "agreement": {"margin": 0.03, "all methods but CCSD(T) on a cluster and RPBE": {"on_each_member's_sign": {"agree": 2, "disagree": 0}, "on_each_pair's_order": {"agree": 1, "disagree": 0}}, "all methods": {"on_each_member's_sign": {"agree": 2, "disagree": 0}, "on_each_pair's_order": {"agree": 1, "disagree": 0}}, "HSE06-D3(BJ) against r²SCAN+rVV10": {"on_each_member's_sign": {"agree": 2, "disagree": 0}, "on_each_pair's_order": {"agree": 1, "disagree": 0}, "mean_difference": 0.07, "mean_absolute_difference_as_percent_of_the_mean_size": 5.2, "mean_absolute_difference_in_changes_between_members_as_percent_of_their_mean_size": 23.3}, "rev-vdW-DF2 against r²SCAN+rVV10": {"on_each_member's_sign": {"agree": 2, "disagree": 0}, "on_each_pair's_order": {"agree": 1, "disagree": 0}, "mean_difference": -0.085, "mean_absolute_difference_as_percent_of_the_mean_size": 6.3, "mean_absolute_difference_in_changes_between_members_as_percent_of_their_mean_size": 25.6}, "RPBE against r²SCAN+rVV10": {"on_each_member's_sign": {"agree": 2, "disagree": 0}, "on_each_pair's_order": {"agree": 1, "disagree": 0}, "mean_difference": 0.185, "mean_absolute_difference_as_percent_of_the_mean_size": 20.3, "mean_absolute_difference_in_changes_between_members_as_percent_of_their_mean_size": 127.9}}}, {"quantity": "the saddle's energy from the gas, in eV", "methods_and_checks": [{"for": ["4H-SiC, at a surface Si atom"], "about": "Plane-wave PAW DFT on slabs in the DFT code, with no zero-point terms. A learned potential proposed the structures, r²SCAN+rVV10 converged them, and any other method is a single point on those. This sort of step hasn't been checked against measurements. Where 17 of our saddles' energies from the gas were set against experiments, mostly for small molecules on silicon and metals, r²SCAN+rVV10 was off by 0.38 eV on average (70% of their mean size), and too low in 16. On the same structures the error was 0.30 eV (55%) in rev-vdW-DF2, 0.28 eV (51%) in RPBE. RPBE has no dispersion term, so can put a state that dispersion binds, as it does a large adsorbed molecule, far too high. The methods' agreement is therefore also counted without it. A value “on a cluster” is a hybrid's on the slab, corrected to the named method on a cluster that is cut from it, and so isn't independent of that hybrid's."}, {"for": ["AlN, at a surface Al atom, with one top atom in four uncovered", "GaN, at a surface Ga atom, with one top atom in four uncovered", "InN, at a surface In atom, with one top atom in four uncovered"], "about": "Plane-wave PAW DFT on slabs in the DFT code, with no zero-point terms. A learned potential proposed the structures, r²SCAN+rVV10 converged them, and any other method is a single point on those. This sort of step hasn't been checked against measurements. Where 17 of our saddles' energies from the gas were set against experiments, mostly for small molecules on silicon and metals, r²SCAN+rVV10 was off by 0.38 eV on average (70% of their mean size), and too low in 16. On the same structures the error was 0.30 eV (55%) in rev-vdW-DF2, 0.28 eV (51%) in RPBE. RPBE has no dispersion term, so can put a state that dispersion binds, as it does a large adsorbed molecule, far too high. The methods' agreement is therefore also counted without it."}], "members": [{"member": "4H-SiC, at a surface Si atom", "r²SCAN+rVV10": 1.19, "CCSD(T) on a cluster": 1.4, "HSE06-D3(BJ)": 1.06, "rev-vdW-DF2": 1.17, "RPBE": 2.03, "ωB97M-V": 1.43}, {"member": "AlN, at a surface Al atom, with one top atom in four uncovered", "note": "Its own record lists a doubt.", "r²SCAN+rVV10": -0.1, "HSE06-D3(BJ)": -0.26, "rev-vdW-DF2": 0.08, "RPBE": 1.05, "ωB97M-V": 0.25}, {"member": "GaN, at a surface Ga atom, with one top atom in four uncovered", "note": "Its own record lists a doubt.", "r²SCAN+rVV10": 0.34, "HSE06-D3(BJ)": 0.25, "rev-vdW-DF2": 0.46, "RPBE": 1.46, "ωB97M-V": 0.6}, {"member": "InN, at a surface In atom, with one top atom in four uncovered", "note": "Its own record lists a doubt. One of its states has partly filled levels, and so no true spin state.", "r²SCAN+rVV10": -0.07, "HSE06-D3(BJ)": -0.07, "rev-vdW-DF2": 0.02, "RPBE": 0.89}], "agreement": {"margin": 0.03, "all methods but CCSD(T) on a cluster and RPBE": {"on_each_member's_sign": {"agree": 2, "disagree": 1, "too_close_to_tell": 1}, "on_each_pair's_order": {"agree": 5, "disagree": 1}}, "all methods": {"on_each_member's_sign": {"agree": 2, "disagree": 2}, "on_each_pair's_order": {"agree": 5, "disagree": 1}}, "HSE06-D3(BJ) against r²SCAN+rVV10": {"on_each_member's_sign": {"agree": 4, "disagree": 0}, "on_each_pair's_order": {"agree": 5, "disagree": 0, "too_close_to_tell": 1}, "mean_difference": -0.095, "mean_absolute_difference_as_percent_of_the_mean_size": 22.4, "mean_absolute_difference_in_changes_between_members_as_percent_of_their_mean_size": 12.1}, "rev-vdW-DF2 against r²SCAN+rVV10": {"on_each_member's_sign": {"agree": 2, "disagree": 1, "too_close_to_tell": 1}, "on_each_pair's_order": {"agree": 5, "disagree": 0, "too_close_to_tell": 1}, "mean_difference": 0.0925, "mean_absolute_difference_as_percent_of_the_mean_size": 24.1, "mean_absolute_difference_in_changes_between_members_as_percent_of_their_mean_size": 14.7}, "ωB97M-V against r²SCAN+rVV10": {"on_each_member's_sign": {"agree": 2, "disagree": 1}, "on_each_pair's_order": {"agree": 3, "disagree": 0}, "mean_difference": 0.283, "mean_absolute_difference_as_percent_of_the_mean_size": 52.1, "mean_absolute_difference_in_changes_between_members_as_percent_of_their_mean_size": 8.5}, "RPBE against r²SCAN+rVV10": {"on_each_member's_sign": {"agree": 2, "disagree": 2}, "on_each_pair's_order": {"agree": 5, "disagree": 0, "too_close_to_tell": 1}, "mean_difference": 1.02, "mean_absolute_difference_as_percent_of_the_mean_size": 239.4, "mean_absolute_difference_in_changes_between_members_as_percent_of_their_mean_size": 25.5}}}, {"quantity": "the adsorption energy, in eV", "methods_and_checks": [{"for": ["4H-SiC, at a surface Si atom"], "about": "Plane-wave PAW DFT on slabs in the DFT code, with no zero-point terms. A learned potential proposed the structures, r²SCAN+rVV10 converged them, and any other method is a single point on those. This sort of step hasn't been checked against measurements. Where 17 of our saddles' energies from the gas were set against experiments, mostly for small molecules on silicon and metals, r²SCAN+rVV10 was off by 0.38 eV on average (70% of their mean size), and too low in 16. On the same structures the error was 0.30 eV (55%) in rev-vdW-DF2, 0.28 eV (51%) in RPBE. RPBE has no dispersion term, so can put a state that dispersion binds, as it does a large adsorbed molecule, far too high. The methods' agreement is therefore also counted without it. A value “on a cluster” is a hybrid's on the slab, corrected to the named method on a cluster that is cut from it, and so isn't independent of that hybrid's."}, {"for": ["InN, at a surface In atom, with one top atom in four uncovered"], "about": "Plane-wave PAW DFT on slabs in the DFT code, with no zero-point terms. A learned potential proposed the structures, r²SCAN+rVV10 converged them, and any other method is a single point on those. This sort of step hasn't been checked against measurements. Where 17 of our saddles' energies from the gas were set against experiments, mostly for small molecules on silicon and metals, r²SCAN+rVV10 was off by 0.38 eV on average (70% of their mean size), and too low in 16. On the same structures the error was 0.30 eV (55%) in rev-vdW-DF2, 0.28 eV (51%) in RPBE. RPBE has no dispersion term, so can put a state that dispersion binds, as it does a large adsorbed molecule, far too high. The methods' agreement is therefore also counted without it."}], "members": [{"member": "4H-SiC, at a surface Si atom", "r²SCAN+rVV10": -0.38, "CCSD(T) on a cluster": -0.44, "HSE06-D3(BJ)": -0.53, "rev-vdW-DF2": -0.37, "RPBE": 0.21, "ωB97M-V": -0.46}, {"member": "InN, at a surface In atom, with one top atom in four uncovered", "note": "Its own record lists a doubt. One of its states has partly filled levels, and so no true spin state.", "r²SCAN+rVV10": -1.21, "HSE06-D3(BJ)": -1.33, "rev-vdW-DF2": -0.99, "RPBE": -0.16}], "agreement": {"margin": 0.03, "all methods but CCSD(T) on a cluster and RPBE": {"on_each_member's_sign": {"agree": 2, "disagree": 0}, "on_each_pair's_order": {"agree": 1, "disagree": 0}}, "all methods": {"on_each_member's_sign": {"agree": 1, "disagree": 1}, "on_each_pair's_order": {"agree": 1, "disagree": 0}}, "HSE06-D3(BJ) against r²SCAN+rVV10": {"on_each_member's_sign": {"agree": 2, "disagree": 0}, "on_each_pair's_order": {"agree": 1, "disagree": 0}, "mean_difference": -0.135, "mean_absolute_difference_as_percent_of_the_mean_size": 17.0, "mean_absolute_difference_in_changes_between_members_as_percent_of_their_mean_size": 3.6}, "rev-vdW-DF2 against r²SCAN+rVV10": {"on_each_member's_sign": {"agree": 2, "disagree": 0}, "on_each_pair's_order": {"agree": 1, "disagree": 0}, "mean_difference": 0.115, "mean_absolute_difference_as_percent_of_the_mean_size": 14.5, "mean_absolute_difference_in_changes_between_members_as_percent_of_their_mean_size": 25.3}, "RPBE against r²SCAN+rVV10": {"on_each_member's_sign": {"agree": 1, "disagree": 1}, "on_each_pair's_order": {"agree": 1, "disagree": 0}, "mean_difference": 0.82, "mean_absolute_difference_as_percent_of_the_mean_size": 103.1, "mean_absolute_difference_in_changes_between_members_as_percent_of_their_mean_size": 55.4}}}, {"quantity": "the reaction energy, in eV", "methods_and_checks": [{"for": ["4H-SiC, at a surface Si atom"], "about": "Plane-wave PAW DFT on slabs in the DFT code, with no zero-point terms. A learned potential proposed the structures, r²SCAN+rVV10 converged them, and any other method is a single point on those. This sort of step hasn't been checked against measurements. Where 17 of our saddles' energies from the gas were set against experiments, mostly for small molecules on silicon and metals, r²SCAN+rVV10 was off by 0.38 eV on average (70% of their mean size), and too low in 16. On the same structures the error was 0.30 eV (55%) in rev-vdW-DF2, 0.28 eV (51%) in RPBE. RPBE has no dispersion term, so can put a state that dispersion binds, as it does a large adsorbed molecule, far too high. The methods' agreement is therefore also counted without it. A value “on a cluster” is a hybrid's on the slab, corrected to the named method on a cluster that is cut from it, and so isn't independent of that hybrid's."}, {"for": ["AlN, at a surface Al atom, with one top atom in four uncovered", "GaN, at a surface Ga atom, with one top atom in four uncovered", "InN, at a surface In atom, with one top atom in four uncovered"], "about": "Plane-wave PAW DFT on slabs in the DFT code, with no zero-point terms. A learned potential proposed the structures, r²SCAN+rVV10 converged them, and any other method is a single point on those. This sort of step hasn't been checked against measurements. Where 17 of our saddles' energies from the gas were set against experiments, mostly for small molecules on silicon and metals, r²SCAN+rVV10 was off by 0.38 eV on average (70% of their mean size), and too low in 16. On the same structures the error was 0.30 eV (55%) in rev-vdW-DF2, 0.28 eV (51%) in RPBE. RPBE has no dispersion term, so can put a state that dispersion binds, as it does a large adsorbed molecule, far too high. The methods' agreement is therefore also counted without it."}], "members": [{"member": "4H-SiC, at a surface Si atom", "r²SCAN+rVV10": -0.28, "CCSD(T) on a cluster": -0.39, "HSE06-D3(BJ)": -0.5, "rev-vdW-DF2": -0.32, "RPBE": 0.09, "ωB97M-V": -0.29}, {"member": "AlN, at a surface Al atom, with one top atom in four uncovered", "note": "Its own record says why its value may be off, so it's left out here."}, {"member": "GaN, at a surface Ga atom, with one top atom in four uncovered", "note": "Its own record lists a doubt.", "r²SCAN+rVV10": -1.41, "HSE06-D3(BJ)": -1.6, "rev-vdW-DF2": -1.26, "RPBE": -0.62, "ωB97M-V": -1.36}, {"member": "InN, at a surface In atom, with one top atom in four uncovered", "note": "Other bonds changed too, so its value isn't this step's."}], "agreement": {"margin": 0.03, "all methods but CCSD(T) on a cluster and RPBE": {"on_each_member's_sign": {"agree": 2, "disagree": 0}, "on_each_pair's_order": {"agree": 1, "disagree": 0}}, "all methods": {"on_each_member's_sign": {"agree": 1, "disagree": 1}, "on_each_pair's_order": {"agree": 1, "disagree": 0}}, "HSE06-D3(BJ) against r²SCAN+rVV10": {"on_each_member's_sign": {"agree": 2, "disagree": 0}, "on_each_pair's_order": {"agree": 1, "disagree": 0}, "mean_difference": -0.205, "mean_absolute_difference_as_percent_of_the_mean_size": 24.3, "mean_absolute_difference_in_changes_between_members_as_percent_of_their_mean_size": 2.7}, "rev-vdW-DF2 against r²SCAN+rVV10": {"on_each_member's_sign": {"agree": 2, "disagree": 0}, "on_each_pair's_order": {"agree": 1, "disagree": 0}, "mean_difference": 0.055, "mean_absolute_difference_as_percent_of_the_mean_size": 11.2, "mean_absolute_difference_in_changes_between_members_as_percent_of_their_mean_size": 16.8}, "ωB97M-V against r²SCAN+rVV10": {"on_each_member's_sign": {"agree": 2, "disagree": 0}, "on_each_pair's_order": {"agree": 1, "disagree": 0}, "mean_difference": 0.02, "mean_absolute_difference_as_percent_of_the_mean_size": 3.6, "mean_absolute_difference_in_changes_between_members_as_percent_of_their_mean_size": 5.3}, "RPBE against r²SCAN+rVV10": {"on_each_member's_sign": {"agree": 1, "disagree": 1}, "on_each_pair's_order": {"agree": 1, "disagree": 0}, "mean_difference": 0.58, "mean_absolute_difference_as_percent_of_the_mean_size": 68.6, "mean_absolute_difference_in_changes_between_members_as_percent_of_their_mean_size": 37.2}}}]}